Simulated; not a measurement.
{"formula": "LaRh3Si2", "space_group": "P6/mmm", "property": "electric field gradients and quadrupole couplings", "method": {"name": "r²SCAN", "program": "dft", "known_error": "In our tests on 74 crystals, 83 quadrupole couplings of various elements lay typically 10% from the measured ones, and within 25% four times in five, though small ones can be far off."}, "notes": ["The gradients are for atoms at rest. Vzz is the tensor's principal value of largest size. A coupling is the size of eQVzz/h, for the isotope's tabulated quadrupole moment Q (Stone, IAEA, INDC(NDS)-0833, 2021).", "The remaining notes are on the crystal's structure and ground state.", "A real form can lie above another if it is made at high pressure or temperature. DFT can also misrank two forms, as r²SCAN puts rutile above anatase, and hcp Co above bcc."], "caution": "Some of these results are doubtful; see the notes after them.", "values": {"sites": {"La": {"Vzz_1e21_V_per_m2": 16.1, "asymmetry": 0.0, "Vzz_axis": "along c (towards a neighbouring La)", "isotope": "139La", "quadrupole_coupling_size_MHz": 80.4, "highest_NQR_line_MHz": 17.2}, "Rh": {"Vzz_1e21_V_per_m2": 2.35, "asymmetry": 0.09}, "Si": {"Vzz_1e21_V_per_m2": -3.26, "asymmetry": 0.0}}}, "structure": {"cell": {"a": 5.625, "c": 3.635}, "sites": [["La", "1a", 0, 0, 0], ["Rh", "3g", 0.5, 0, 0.5], ["Si", "2c", "1/3", "2/3", 0]], "relaxed_in": "r²SCAN", "starting_structure": "a calculated one from the Materials Project"}, "ground_state": {"method": "r²SCAN", "program": "dft", "energy_above_hull_meV_per_atom": 44, "magnetic_order": "none"}, "notes_on_the_results": {"notes": ["At Rh and Si, a coarser mesh of k-points may change the gradient by up to a quarter, or by 0.04 × 10²¹ V/m² where it is small.", "The remaining notes are on the crystal's structure and ground state.", "The crystal lies 44 meV per atom above another structure of this formula, one from the Materials Project in space group Imma."]}, "run_times": {"this_property": ["r²SCAN single point with electric field gradients (6 atoms, 5,175 k-points): 10 s on 16 vCPUs (AMD EPYC).", "r²SCAN single point with electric field gradients (6 atoms, 2,592 k-points): 17 s on 4 vCPUs (AMD EPYC).", "Together these used 3.8 vCPU-minutes."]}}